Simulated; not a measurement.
{"formula": "ZnSnAs2", "space_group": "I-42d", "property": "relaxed structure and ground state", "method": {"name": "vdW-DF2", "program": "VASP 6.6.1", "in_general": "The crystal is relaxed with density functional theory in VASP, a plane-wave PAW code, using vdW-DF2, a nonlocal van der Waals functional, with spin. DFT starts from a learned potential's guess (PET-MAD or PET-OMat) where that lies near the starting structure, and from the starting structure too where the guess goes far. A few collinear magnetic orders are tried wherever a moment survives, and the relaxation keeps the starting symmetry unless such an order lowers it. All this is at 0 K, for perfectly ordered crystals, without zero-point energy, spin–orbit coupling or a Hubbard U. VASP gives the energies, forces and stresses, and our own optimiser moves the atoms and the cell, with the stress corrected for the finite cutoff."}, "values": {"volume_Å3_per_atom": 28.84, "density_g_per_cm3": 4.81, "formation_energy_eV_per_atom": -0.203, "band_gap_eV": 0.0, "magnetic_order": "none"}, "structure": {"cell": {"a": 6.123, "c": 12.307}, "sites": [["Zn", "4a", 0, 0, 0], ["Sn", "4b", 0, 0, 0.5], ["As", "8d", 0.2272, 0.25, 0.125]], "relaxed_in": "vdW-DF2", "starting_structure": "a measured one from the Crystallography Open Database", "before_relaxation": {"space_group": "I-42d", "cell": {"a": 5.851, "c": 11.702}, "sites": [["Zn", "4a", 0, 0, 0], ["Sn", "4b", 0, 0, 0.5], ["As", "8d", 0.237, 0.25, 0.125]]}}, "measured": ["Measured at an unlisted temperature: a = 5.851 Å and c = 11.702 Å (Pfister, Acta Crystallographica 16, 153, 1963; COD 2310651). The relaxed volume is 15.2% larger. In the measured cell, the relaxed fractional coordinates put every atom within 0.06 Å of its measured place."], "notes_on_the_results": {"notes": ["Relaxed ZnSnAs₂: space group I-42d, 8 atoms in the primitive cell, 28.84 Å³ per atom, 4.81 g/cm³", "Neighbours: Zn has 4 As at 2.58 Å [ZnAs₄ tetrahedron]. Sn has 4 As at 2.74 Å [SnAs₄ tetrahedron]. As has 2 Zn at 2.58 Å and 2 Sn at 2.74 Å.", "Formation energy: −0.203 eV per atom, from hcp Zn (space group P6_3/mmc), grey Sn (space group Fd-3m) and grey As (space group R-3m).", "Magnetism: no moments survive from a start with parallel spins.", "Band gap (vdW-DF2): none, or under 0.05 eV, as the valence and conduction bands touch or nearly do. They are at most 0.01 eV apart, and the search goes no further. The density of states at the Fermi level, averaged over about 0.1 eV, is under 0.02 per eV per atom."]}, "run_times": {"this_calculation": ["VASP, vdW-DF2 single point, 2 runs (8 atoms): 38 s (3×3×3 k-mesh, spin-polarised, light settings) and 84 s (200 k-points) on 16 vCPUs (AMD EPYC).", "The learned potential PET-OMat, finite-difference Hessian to precondition DFT's relaxation (8 atoms): 8 s on 4 vCPUs (AMD EPYC).", "VASP, vdW-DF2 relaxation (8 atoms, 5×5×5 k-mesh, 4 steps): 2.9 min on 16 vCPUs (AMD EPYC).", "VASP, vdW-DF2 single point with band energies (8 atoms, 200 k-points, bands at 279 k-points): 7.7 min on 16 vCPUs (AMD EPYC).", "Together these used 3.4 vCPU-hours."]}}